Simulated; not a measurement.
{"formula": "Sr3LaB24", "space_group": "Cmmm", "property": "optical response and colour of a metal", "method": {"name": "r²SCAN", "program": "dft", "known_error": "In our tests on 21 metals, its reflectance near 633 nm missed the measured one by 4 percentage points in the median, but by 19 to 28 in copper, TiN and AuAl₂, and in an earlier test by 38 in VN."}, "notes": ["The spectrum is that of independent particles, without local fields or spin–orbit coupling. The free electrons' damping isn't calculated, but taken as 0.1 eV. The transitions between bands are smeared by 0.1 eV, and their lifetimes, which would smooth peaks and dips, are left out.", "A reflectance is a flat surface's at normal incidence, and the colour is that of its mirror reflection in daylight. They and ε are means over polarisations. The film is free-standing and has that mean ε, and the sunlight is AM1.5G. The sphere is far smaller than the wavelength, and a value for a range is a mean over photon energy.", "r²SCAN misplaces the f levels of La, so the transitions from or to them are unreliable.", "The lowest plasmon is taken as the first energy at which ε₁ rises through zero with an ε₂ under 2, or under 5 if that zero is sharp. The strongest peak of energy loss can lie far higher."], "structure": {"cell": {"a": 8.351, "b": 11.811, "c": 5.904}, "sites": [["Sr", "2a", 0, 0, 0], ["Sr", "4j", 0, 0.2491, 0.5], ["La", "2b", 0.5, 0, 0], ["B", "4h", 0.1014, 0, 0.5], ["B", "4h", 0.3991, 0, 0.5], ["B", "8p", 0.1011, 0.2496, 0], ["B", "16r", 0.2496, 0.3244, 0.1489], ["B", "16r", 0.2495, 0.4256, 0.3511]], "relaxed_in": "r²SCAN", "starting_structure": "a guess, made by putting other elements into another crystal's structure, and relaxing or resizing it with learned potentials"}, "values": {"unscreened_plasma_energy_of_free_electrons_eV": 3.14, "least_unscreened_plasma_energy_over_polarisations_eV": 2.48, "polarisation_of_plasmon_and_onset": "along a", "lowest_plasmon_eV": 1.16, "interband_onset_eV": 2.14, "width_of_clear_window_above_plasmon_eV": 0.98, "reflectance_percent": {"450 nm": 30, "550 nm": 27, "633 nm": 22, "650 nm": 21}, "permittivity_at_633_nm": {"ε1": 7.6, "ε2": 0.65}, "interband_ε2": {"0.5 eV": 10, "0.75 eV": 1.9, "1 eV": 0.58, "1.25 eV": 0.25, "1.5 eV": 0.18, "2 eV": 0.61, "3 eV": 5.5, "5 eV": 7.7}, "colour_CIELAB": {"L*": 58, "a*": -4, "b*": -6, "C*": 7}, "sunlight_absorbed_by_an_opaque_piece_percent": 68, "daylight_through_a_10_nm_film_percent": 70, "width_of_hyperbolic_range_eV": 0.0, "absorption_of_a_small_sphere_in_water_um2_per_um3": {"400 to 700 nm": 4.9, "700 to 1350 nm": 12}, "mean_interband_ε2_from_800_to_2500_nm": 1.5}, "ground_state": {"method": "r²SCAN", "program": "dft", "energy_above_hull_meV_per_atom": 0, "magnetic_order": "none"}, "notes_on_the_results": {"notes": ["The free electrons' plasma energy is 3.14 eV (3.4 along a, 3.4 along b and 2.5 along c). The plasmon is given for light polarised along a, where the crystal conducts best. With the transitions between bands, the lowest plasmon lies at 1.16 eV, where that polarisation's ε₁ rises through zero and ε₂, with the free electrons' part, is 0.80. By axis, the lowest plasmons are: 1.16 eV along a, 1.15 eV along b and 1.19 eV along c.", "Up to 8 eV, the mean ε₂ of the transitions between bands has a local peak of 11 at 4.2 eV. For light polarised along a, the ε₂ of the transitions between bands first reaches 1 at 2.14 eV. It stays under 1 from the plasmon up to 2.14 eV, which is a clear window of 0.98 eV.", "Between 0.5 and 5 eV, a small sphere of it in water absorbs with its most prominent peak at 0.99 eV, where its cross-section for each volume is 68 μm² per μm³ and ε is −3.4 + 1.3i for the polarisation that absorbs most. The sphere's plasmon needs ε₁ near −3.5 and a small ε₂."]}, "run_times": {"this_property": ["r²SCAN single point with independent-particle optics (28 atoms, 216 k-points, 124 empty bands): 8.3 min on 16 vCPUs (AMD EPYC)."]}}